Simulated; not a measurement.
{"formula": "Y4InN2S", "space_group": "P-6m2", "property": "electric field gradients and quadrupole couplings", "method": {"name": "r²SCAN", "program": "dft", "known_error": "In our tests on 74 crystals, 83 quadrupole couplings of various elements lay typically 10% from the measured ones, and within 25% four times in five, though small ones can be far off."}, "notes": ["The gradients are for atoms at rest. Vzz is the tensor's principal value of largest size. A coupling is the size of eQVzz/h, for the isotope's tabulated quadrupole moment Q (Stone, IAEA, INDC(NDS)-0833, 2021). A site's number counts its element's sites in the structure's order.", "Spin–orbit coupling is left out, which can move the gradients at and beside In. In our tests it moved some heavy elements' by next to nothing, and Bi's in Bi₂Se₃ by over half."], "caution": "Some of these results are doubtful; see the notes after them.", "structure": {"cell": {"a": 3.579, "c": 14.119}, "sites": [["Y", "2g", 0, 0, 0.3669], ["Y", "2h", "1/3", "2/3", 0.1805], ["In", "1a", 0, 0, 0], ["N", "2i", "2/3", "1/3", 0.2765], ["S", "1d", "1/3", "2/3", 0.5]], "relaxed_in": "r²SCAN", "starting_structure": "a calculated one from the Open Quantum Materials Database"}, "values": {"sites": {"Y1": {"Vzz_1e21_V_per_m2": -0.37, "asymmetry": 0.0}, "Y2": {"Vzz_1e21_V_per_m2": 1.83, "asymmetry": 0.0}, "In": {"Vzz_1e21_V_per_m2": -30.4, "asymmetry": 0.0, "Vzz_axis": "along c", "isotope": "115In", "quadrupole_coupling_size_MHz": 568, "highest_NQR_line_MHz": 94.7}, "N": {"Vzz_1e21_V_per_m2": 0.19, "asymmetry": 0.0, "isotope": "14N", "quadrupole_coupling_size_MHz": 0.093, "highest_NQR_line_MHz": 0.07}, "S": {"Vzz_1e21_V_per_m2": 2.82, "asymmetry": 0.0, "isotope": "33S", "quadrupole_coupling_size_MHz": 4.73, "highest_NQR_line_MHz": 2.36}}}, "ground_state": {"method": "r²SCAN", "program": "dft", "energy_above_hull_meV_per_atom": 63, "magnetic_order": "none"}, "notes_on_the_results": {"notes": ["By Löwdin's projections, In's p orbital along the axis of Vzz holds 1.10 electrons, and the two across it 0.60 each on average. These counts move charge from anions to cations, so they compare only between sites with like neighbours, and to about 0.03 electron. In our tests such counts followed large changes of a gradient, but not always those of about 10%.", "At Y1, Y2, N and S, a coarser mesh of k-points may change the gradient by up to a quarter, or by 0.04 × 10²¹ V/m² where it is small."]}, "run_times": {"this_property": ["r²SCAN single point with electric field gradients (8 atoms, 3,174 k-points): 14 s on 16 vCPUs (AMD EPYC).", "r²SCAN single point with electric field gradients (8 atoms, 1,620 k-points): 22 s on 4 vCPUs (AMD EPYC).", "r²SCAN single point (8 atoms, 784 k-points): 22 s on 4 vCPUs (AMD EPYC).", "Together these used 6.7 vCPU-minutes."]}}